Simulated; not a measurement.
{"formula": "VCoRhGa", "space_group": "F-43m", "property": "plasma frequency and Fermi velocity", "method": {"name": "r²SCAN", "program": "The DFT code and BoltzTraP2 26.3.1", "known_error": "In our tests on 28 metals, its plasma frequencies missed the measured ones by 13% in the median and were mostly too high, most of all in the magnets Fe and FeSn, at 1.7 and 2.6 times the measured."}, "notes": ["BoltzTraP2 interpolated the bands from 328 irreducible k-points. The sums over the Fermi surface are at 300 K, without spin–orbit coupling. The plasma frequency is Drude's, unscreened. All electrons are taken to have one mean free path λ, which isn't calculated. Correlations that make electrons heavier are left out.", "These are the figures of the magnetic order that is given, and can change much with that order.", "The remaining notes are on the crystal's structure and ground state.", "r²SCAN puts the magnetic metals Cr, Fe and Co too low in energy beside many of their compounds, so one that has been made can seem unstable, most of all where that element is among its competing phases.", "r²SCAN can give a metal moments that are too large, or that the real one lacks, and can choose the wrong order."], "caution": "Some of these results are doubtful; see the notes after them.", "structure": {"cell": {"a": 5.903}, "sites": [["V", "4a", 0, 0, 0], ["Co", "4c", 0.25, 0.25, 0.25], ["Rh", "4d", 0.75, 0.75, 0.75], ["Ga", "4b", 0.5, 0.5, 0.5]], "relaxed_in": "r²SCAN", "starting_structure": "a calculated one from the Open Quantum Materials Database"}, "values": {"plasma_frequency_eV": 0.84, "rms_fermi_velocity_1e5_m_per_s": 1.69, "resistivity_times_mean_free_path_1e-16_ohm_m2": 137, "spin_polarisation_of_current_percent": 100}, "ground_state": {"method": "r²SCAN", "program": "dft", "energy_above_hull_meV_per_atom": 12, "magnetic_order": "ferromagnetic"}, "notes_on_the_results": {"notes": ["The mean plasma frequency is 0.84 eV for the majority spin and 0.03 eV for the minority spin, which add in squares. In these sums the two spins have 0.12 and 0.00 states per eV and atom. With one relaxation time, the current's spin polarisation is 100%, in favour of the majority spin.", "In this method it has few carriers, whose number rests on a slight overlap of the bands, so these figures are only rough."]}, "run_times": {"this_property": ["r²SCAN single point with band energies, 5 runs (4 atoms, 16×16×16 k-mesh, spin-polarised): from 40 s (bands at 56 k-points) to 48 s (bands at 320 k-points) on 4 vCPUs (Intel Xeon), summing to 3.6 min.", "BoltzTraP2, band interpolation and Boltzmann transport, 3 runs (4 atoms, 8 bands): from 5 s (145 irreducible k-points) to 7 s (328 irreducible k-points) on 4 vCPUs (AMD EPYC), summing to 19 s.", "Together these used 16 vCPU-minutes."]}}